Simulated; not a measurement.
{"formula": "Sr3(BO3)2", "space_group": "C2/m", "property": "band gap", "method": {"name": "HSE06, without phonons or spin–orbit coupling, but for the values that name the coupling", "program": "dft", "known_error": "In our tests on crystals other than halides to which it gave 4 to 6 eV, HSE06 missed 14 measured band gaps by 0.4 eV on average, nearly always too narrow, and 28 edges of absorption by as much, either way."}, "values": {"band_gap_eV": 5.14, "gap_type": "direct", "valence_top_at": "Γ", "conduction_bottom_at": "Γ", "least_direct_gap_eV": 5.14, "band_gap_with_spin_orbit_eV": 5.14}, "structure": {"cell": {"a": 9.353, "b": 5.327, "c": 6.67, "beta": 118}, "sites": [["Sr", "2a", 0, 0, 0], ["Sr", "4i", 0.2002, 0, 0.6754], ["B", "4i", 0.4618, 0, 0.2626], ["O", "4i", 0.296, 0, 0.1441], ["O", "8j", 0.049, 0.277, 0.3173]], "relaxed_in": "r²SCAN", "starting_structure": "a calculated one from the Alexandria database"}, "ground_state": {"method": "r²SCAN", "program": "dft", "energy_above_hull_meV_per_atom": 49, "band_gap_eV": 4.04, "magnetic_order": "none"}, "notes_on_the_results": {"notes": ["Spin–orbit coupling doesn't change the gap in r²SCAN on this structure, and so is taken not to change HSE06's.", "The remaining notes are on the crystal's structure and ground state.", "The crystal lies 49 meV per atom above another structure of this formula, a measured one (COD 1100067) in space group R-3c."]}, "run_times": {"this_property": ["HSE06 single point with band energies (11 atoms, 36 k-points, bands at 2 k-points): 8 s on 16 vCPUs (AMD EPYC).", "r²SCAN+SOC single point with band energies (11 atoms, 60 k-points, with a search for the band edges over many further k-points): 11 s on 16 vCPUs (AMD EPYC).", "Together these used 5.1 vCPU-minutes.", "Of these, the runs added for a study of the band edges with spin–orbit coupling (methods run: r²SCAN+SOC) used 2.9 vCPU-minutes.", "A calculation may also rest on runs that weren't added for it."]}}